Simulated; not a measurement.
{"formula": "YCoAl4", "space_group": "Pmma", "property": "electric field gradients and quadrupole couplings", "method": {"name": "r²SCAN", "program": "dft", "known_error": "In our tests on 74 crystals, 83 quadrupole couplings of various elements lay typically 10% from the measured ones, and within 25% four times in five, though small ones can be far off."}, "notes": ["The gradients are for atoms at rest. Vzz is the tensor's principal value of largest size. A coupling is the size of eQVzz/h, for the isotope's tabulated quadrupole moment Q (Stone, IAEA, INDC(NDS)-0833, 2021). A site's number counts its element's sites in the structure's order.", "The remaining notes are on the crystal's structure and ground state.", "r²SCAN puts the magnetic metals Cr, Fe and Co too low in energy beside many of their compounds, so one that has been made can seem unstable, most of all where that element is among its competing phases."], "caution": "Some of these results are doubtful; see the notes after them.", "values": {"sites": {"Y": {"Vzz_1e21_V_per_m2": 5.22, "asymmetry": 0.53}, "Co": {"Vzz_1e21_V_per_m2": -2.14, "asymmetry": 0.29, "isotope": "59Co", "quadrupole_coupling_size_MHz": 21.7, "highest_NQR_line_MHz": 4.61}, "Al1": {"Vzz_1e21_V_per_m2": -4.75, "asymmetry": 0.02, "Vzz_axis": "towards a neighbouring Co", "isotope": "27Al", "quadrupole_coupling_size_MHz": 16.8, "highest_NQR_line_MHz": 5.05}, "Al2": {"Vzz_1e21_V_per_m2": 1.88, "asymmetry": 0.45, "Vzz_axis": "along a", "isotope": "27Al", "quadrupole_coupling_size_MHz": 6.67, "highest_NQR_line_MHz": 1.93}, "Al3": {"Vzz_1e21_V_per_m2": 1.48, "asymmetry": 0.65, "Vzz_axis": "at 90° to its shortest bond (to Co)", "isotope": "27Al", "quadrupole_coupling_size_MHz": 5.25, "highest_NQR_line_MHz": 1.47}}}, "structure": {"cell": {"a": 7.596, "b": 3.971, "c": 6.699}, "sites": [["Y", "2e", 0.25, 0, 0.3852], ["Co", "2e", 0.25, 0, 0.8118], ["Al", "2a", 0, 0, 0], ["Al", "2f", 0.25, 0.5, 0.043], ["Al", "4j", 0.0694, 0.5, 0.6957]], "relaxed_in": "r²SCAN", "starting_structure": "a calculated one from the Alexandria database"}, "ground_state": {"method": "r²SCAN", "program": "dft", "energy_above_hull_meV_per_atom": 5, "magnetic_order": "none"}, "notes_on_the_results": {"notes": ["By Löwdin's projections, Al1's p orbital along the axis of Vzz holds 0.84 electrons, and the two across it 0.68 each on average; Al2's p orbital along the axis of Vzz holds 0.69 electrons, and the two across it 0.80 each on average; Al3's p orbital along the axis of Vzz holds 0.73 electrons, and the two across it 0.80 each on average. These counts move charge from anions to cations, so they compare only between sites with like neighbours, and to about 0.03 electron. In our tests an imbalance of under 0.2 electron followed the gradient poorly.", "At Y and Co, a coarser mesh of k-points may change the gradient by up to a quarter, or by 0.04 × 10²¹ V/m² where it is small.", "The remaining notes are on the crystal's structure and ground state.", "Learned potentials relaxed some other structures of this formula and put them higher, and DFT didn't calculate them, so one may still be lower."]}, "run_times": {"this_property": ["r²SCAN single point with electric field gradients, 2 runs (12 atoms): 9 s (924 k-points) and 9 s (450 k-points) on 16 vCPUs (AMD EPYC).", "r²SCAN single point (12 atoms, 450 k-points): 10 s on 16 vCPUs (AMD EPYC).", "Together these used 7.5 vCPU-minutes."]}}